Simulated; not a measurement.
{"property": "adsorption energy", "adsorbate": "SiMe3(OEt)", "adsorbate_name": "ethoxytrimethylsilane", "adsorbate_formula": "C5H14OSi", "surface": "TiN(111), with a full layer of NH in the places of the next N", "series": ["Adsorption of trimethylsilyl compounds, Me3SiX, on TiN(111), with a full layer of NH in the places of the next N, changing the group X", "Adsorption of SiMe3(OEt) on TiN(111), changing how the surface is ended"], "definition": "The energy of the slab with one adsorbate, less those of the relaxed clean slab and the free adsorbate, so that a negative one means binding. It has no zero-point, thermal or spin–orbit term.", "method": "Plane-wave PAW DFT, with a dipole correction and Gaussian smearing of 0.2 eV, extrapolated to none. r²SCAN+rVV10 relaxed the slabs at a cutoff of 570 eV with a shifted 2×2 mesh, and their energies are single points with a shifted 3×3 mesh. rev-vdW-DF2 and vdW-DF2 each relaxed the lowest structure and its references again, with no search of its own (so a looser form may be lower in it) and with the slab scaled to its own lattice, at 510 eV (570 for vdW-DF2). The free adsorbate is in a box, at Γ with 0.01 eV of smearing, relaxed from a conformer that the learned potential OrbMol chose. The DFT code's cutoffs are the middle of a smooth edge, and its single points have its search for lower electronic states. The slab's runs have no spin.", "slab": "The slab was cut from the bulk crystal, with 7 atomic layers, of which 4 are Ti. The lowest 3 are held at the bulk's places. A held layer of O covers its back. Its cell has 48 Ti, 48 N, 12 H and 12 O, and one adsorbate on one side, which is 1.08 per nm².", "search": "The learned potential PET-MAD with D3 and another learned potential proposed poses from 240 starts and 48 further moves. DFT took a few steps in 10 trials, and went on to relax 4. The search was for the whole molecule, and didn't look for its reactions, whose products may lie much lower. Starts were put in contact, so a barrier may lie between the gas and a structure here.", "known_errors": "This sort of face wasn't checked against measurements. On others r²SCAN+rVV10 mostly bound small adsorbates too strongly, with mean errors of 23% for atoms, radicals and CO on bare metals, 31% for other molecules there and 41% on bare conducting compounds. Against the RPA on its own structures, on Cu, Ru, Mo and TiN, r²SCAN+rVV10 bound molecules more strongly by 0.42 eV on average (44%, in 38 cases), and atoms and radicals by 0.45 eV (12%, in 17). rev-vdW-DF2 did so by 21% and 13%. In 70 random cases, two searches that were at least as thorough as this one differed by over 0.05 eV in five (by up to 1.2 eV, or about 50%), and in a sixth only one of them found a minimum with the molecule whole. So a lower structure is missed in a few per cent or more. In 25 cases, 1.3 to 2 times the area moved the energy by 0.02 eV on average (1%), and 0.19 at most. On ten metallic faces two more held layers moved CO's and O's energies by 0.06 eV on average (2%), and by 0.13 at most.", "notes": ["The full, ordered layer is an idealised ending."], "adsorption_energy_eV": {"r²SCAN+rVV10": -0.61, "rev-vdW-DF2": -0.53, "vdW-DF2": -0.56}, "agreement": "The 3 functionals agree on the sign. They span 0.08 eV, or 13% of r²SCAN+rVV10's value.", "log10_of_the_desorption_rate_per_s": {"about": "Only an estimate, which takes the binding energy for the barrier. Its prefactor of 1e16 per second is assumed, and could be off by two or three powers of ten. Each 0.1 eV of error in the energy is about another, and r²SCAN+rVV10 mostly binds too strongly, so the true rate is probably higher, and may lie outside the range. A reaction may come first.", "150 °C": {"r²SCAN+rVV10": 9, "range_over_the_functionals": [9, 10]}, "300 °C": {"r²SCAN+rVV10": 11, "range_over_the_functionals": [11, 11]}}, "in_r²SCAN+rVV10": {"geometry": {"about": "A bond here is a distance within 0.4 Å of the sum of two covalent radii, or 0.3 Å with H.", "binding": "No atom of it is within bonding distance of the surface, and it has no ordinary hydrogen bond.", "pair_that_comes_nearest_to_a_bond_ang": {"adsorbate H to surface H": 2.02}, "height_of_its_lowest_O_over_the_outermost_N_ang": 3.16, "largest_move_in_the_slab_but_for_H_ang": {"Ti": 0.03}, "shortest_distance_to_its_periodic_images_ang": 4.21}, "parts_of_the_energy_eV": {"straining_the_slab": 0.04, "straining_the_adsorbate": 0.02, "between_its_periodic_images_without_the_slab": -0.01, "joining_the_two_in_those_shapes": -0.66}, "rVV10's_term_within_the_whole_eV": -0.46, "bader_charges_e": {"net_on_the_adsorbate's_atoms": -0.01}, "dipole_of_the_free_adsorbate_debye": 0.93, "work_function_clean_and_covered_eV": [2.49, 2.34], "other_relaxed_structures": [{"binding": "No atom of it is within bonding distance of the surface. It accepts 1 hydrogen bond.", "energy_from_the_same_zero_eV": -0.6}], "structure": {"about": "In Å, from the slab's nearest atom, with z along the outward normal.", "cell_ang": [[10.347, 0.0, 0.0], [-5.174, 8.961, 0.0], [0.0, 0.0, 34.0]], "adsorbate": ["Si -1.39 3.10 2.87", "C -1.25 3.24 4.73", "H -1.92 2.53 5.22", "H -0.24 3.04 5.09", "H -1.53 4.24 5.07", "C -0.90 1.39 2.31", "H 0.10 1.12 2.66", "H -0.90 1.34 1.22", "H -1.59 0.63 2.69", "C -3.12 3.51 2.32", "H -3.34 4.57 2.46", "H -3.29 3.26 1.27", "H -3.84 2.94 2.92", "C 1.62 5.53 2.29", "C 1.02 4.14 2.32", "O -0.39 4.22 2.15", "H 1.42 6.01 1.33", "H 1.21 6.14 3.09", "H 2.71 5.48 2.42", "H 1.44 3.52 1.51", "H 1.27 3.65 3.27"], "nearest_atoms_of_the_slab": ["H 0.00 0.00 0.00", "H -2.55 4.65 -0.01", "H -0.16 5.99 0.00", "H -2.67 1.53 0.00", "H 2.59 4.58 0.00", "H -0.11 3.19 0.00", "H -5.25 3.07 0.01", "H 2.58 7.57 0.01", "N -0.04 0.08 -1.01", "H 2.55 1.56 0.01", "N -2.62 4.58 -1.01", "N -0.04 6.06 -1.01", "N -2.63 1.58 -1.01", "N 2.55 4.57 -1.01", "N -0.04 3.08 -1.00", "N -5.21 3.08 -1.00", "N 2.55 7.56 -1.00", "N 2.55 1.58 -1.00", "H -5.20 6.05 0.01", "H -0.06 9.03 0.01", "Ti -1.76 0.09 -2.08", "Ti -1.77 3.08 -2.07", "Ti 0.82 1.59 -2.06", "Ti -4.35 4.57 -2.07", "Ti 0.83 4.58 -2.08", "Ti 0.83 7.56 -2.06", "Ti -4.35 1.58 -2.08"]}}, "as_the_other_functionals_relaxed_it": {"rev-vdW-DF2": {"lattice_longer_by_percent": 0.1, "distance_from_its_O_to_H_ang": 2.32}, "vdW-DF2": {"lattice_longer_by_percent": 2.5, "binding": "No atom of it is within bonding distance of the surface. It accepts 1 hydrogen bond.", "distance_from_its_H_to_H_ang": 2.19}}, "orbital_levels_from_the_vacuum_eV": {"about": "An empty level within 1.2 eV of the vacuum is left out.", "r²SCAN+rVV10": {"free_adsorbate": {"highest_filled": -6.39}}}, "runs_below": "They are those on the slab with its adsorbate, and any that ran out of memory. The references' had like inputs, and are left out with their warnings. The first steps were stopped after six on purpose, which the DFT code can call a failure.", "run_times": ["run in the DFT code that needed more memory: 29 s on 8 vCPUs (AMD EPYC).", "relaxations with a learned potential, and not DFT (141 atoms): 40 s on one shared H100.", "search for poses with the learned potential PET-MAD-S 1.6.0 and D3 (141 atoms): 1,505 s on 16 vCPUs (AMD EPYC).", "r²SCAN+rVV10 first steps from several poses in the DFT code, 3 runs (141 atoms): 528 to 2,218 s each on 8 vCPUs (AMD EPYC, Intel Xeon).", "r²SCAN+rVV10 relaxation, 4 runs (141 atoms): 181 to 860 s each on 8 vCPUs (AMD EPYC, Intel Xeon).", "r²SCAN+rVV10 single point, 4 runs (141 atoms): 300 to 1,004 s each on 16 vCPUs (AMD EPYC, Intel Xeon).", "rev-vdW-DF2 relaxation (141 atoms): 344 s on 8 vCPUs (Intel Xeon).", "rev-vdW-DF2 single point (141 atoms): 119 s on 16 vCPUs (Intel Xeon).", "vdW-DF2 relaxation (141 atoms): 1,453 s on 8 vCPUs (Intel Xeon).", "vdW-DF2 single point (141 atoms): 214 s on 16 vCPUs (Intel Xeon)."]}